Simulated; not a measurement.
{"material": "amorphous Si oxynitride with 48% N", "nominal_atomic_percent": {"N": 29.63, "O": 32.1, "Si": 38.27}, "how_its_cells_were_made": "The learned potential PET-MAD-S 1.6 cooled 6 melts of about 102 atoms (starting temperature 4000 to 4300 K) at 88 to 95 K/ps, with its pressure corrected to DFT's, to 45% of their starting temperature, and then to 300 K in a few ps. VASP, in r²SCAN+rVV10 without spin, then relaxed each glass's atoms and volume at 0 K. Springs kept the hot anions from pairing. So fast a quench leaves more disorder than a real glass has, and the composition may really crystallise or unmix.", "cell": "Number 2 of 6. One cell's values scatter about the glass's.", "atoms_in_the_cell": {"N": 30, "O": 33, "Si": 39}, "structure": {"method": "A learned potential's quench, last relaxed in r²SCAN+rVV10 by our DFT code.", "cubic_cell_side_angstrom": 10.712, "positions_angstrom": {"N": [[5.44, 4.06, 5.61], [0.01, 0.92, 8.48], [8.21, 7.24, 4.47], [5.63, 6.16, 3.69], [1.58, 9.62, 4.87], [6.48, 8.68, 2.71], [3.07, 7.28, 4.4], [8.05, 4.25, 0.37], [6.48, 0.61, 2.75], [9.12, 6.22, 8.72], [9.58, 5.08, 3.01], [7.7, 9.97, 4.91], [9.2, 3.3, 8.69], [9.86, 8.96, 6.43], [7.02, 3.99, 3.04], [2.4, 4.65, 6.04], [7.43, 1.96, 4.73], [1.66, 7.56, 6.7], [1.09, 4.93, 9.56], [3.95, 1.04, 1.16], [8.95, 1.14, 6.74], [9.12, 9.42, 8.82], [7.68, 6.49, 1.86], [8.07, 8.66, 0.38], [5.06, 7.85, 0.51], [0.04, 2.32, 0.01], [6.59, 4.33, 9.09], [3.25, 9.4, 2.59], [5.18, 2.45, 9.94], [2.72, 3.36, 10.51]], "O": [[3.99, 3.97, 8.07], [2.38, 1.01, 3.67], [7.61, 7.94, 7.03], [3.59, 6.54, 1.85], [0.97, 3.67, 4.06], [8.41, 0.94, 9.87], [10.59, 3.6, 6.43], [3.82, 9.02, 6.23], [5.1, 2.68, 3.51], [1.32, 9.96, 10.03], [10.04, 6.48, 0.38], [6.11, 10.29, 0.35], [0.94, 4.27, 1.57], [2.23, 7.96, 0.55], [1.36, 0.61, 1.52], [3.14, 8.44, 8.84], [1.8, 10.14, 7.5], [8.01, 3.79, 6.47], [0.65, 7.6, 9.19], [6.49, 2.32, 1.19], [10.21, 0.62, 4.5], [6.03, 2.21, 7.28], [9.89, 7.84, 2.47], [3.71, 5.9, 9.87], [4.86, 9.89, 4.42], [1.54, 1.8, 5.82], [0.14, 7.05, 4.72], [9.7, 10.65, 0.97], [4.09, 6.23, 6.68], [5.4, 4.83, 0.81], [2.87, 1.15, 9.21], [3.74, 4.67, 3.59], [10.08, 2.33, 2.47]], "Si": [[9.26, 2.92, 7.03], [1.85, 8.47, 9.82], [5.69, 0.86, 1.27], [8.6, 0.76, 5.1], [3.54, 8.24, 1.43], [8.09, 4.83, 2.03], [9.67, 6.71, 3.66], [9.71, 10.52, 7.58], [10.71, 3.83, 2.82], [10.62, 1.25, 1.35], [0.62, 8.37, 5.59], [2.78, 0.32, 2.25], [8.25, 4.61, 9.34], [1.07, 3.67, 0.1], [4.09, 4.61, 6.47], [8.27, 8.52, 5.6], [8.97, 7.42, 1.19], [6.35, 3.64, 0.09], [8.85, 7.86, 8.08], [6.7, 2.96, 5.95], [5.54, 3.15, 8.49], [10.64, 6.23, 9.61], [3.38, 9.07, 4.56], [3.64, 1.93, 10.43], [6.44, 8.8, 0.98], [1.19, 0.58, 4.73], [3.97, 6.24, 3.46], [6.92, 7.13, 3.28], [9.7, 1.91, 9.48], [1.26, 3.41, 5.61], [2.85, 4.62, 9.4], [6.33, 10.0, 3.78], [1.54, 0.32, 8.83], [8.78, 10.11, 10.41], [2.71, 8.8, 7.32], [5.41, 4.32, 3.81], [6.64, 2.28, 3.18], [4.64, 6.18, 0.47], [2.64, 6.44, 5.89]]}}, "density": {"method": "The volume that VASP's r²SCAN+rVV10 gave after the learned potential's quench.", "known_error": "It was 4% from the measured density (root mean square) in 45 oxide glasses and dense films.", "g_per_cm3": 2.76}, "thermal_conductivity": {"method": "Calculated by the harmonic theory of Allen and Feldman, in r²SCAN+rVV10 without spin, by our plane-wave PAW DFT code. That relaxed the cell's atoms again at its volume, to 0.003 eV/Å, and found its force constants by perturbation theory, at 500 eV and Γ. They were interpolated to 4×4×4 wavevectors, with the long-ranged forces of the Born charges. A mode's diffusivity sums its couplings to the others by the heat flux, and we gave that sum's delta function a Gaussian's standard deviation of 1.7 meV, which is four spacings of the lower half of the modes. The modes have Bose–Einstein statistics, and the structure is frozen at every temperature. Anharmonicity, the long free paths of sound waves, any electrons' heat and a film's interfaces are left out.", "known_error": "It usually reads low, and it failed its check on films. For about 55 bulk oxide glasses at room temperature, it gave a median 0.8 of the measured value, and 0.65 to 1.1 for eight in ten. About a quarter of those were measured as diffusivities, which we multiplied by our own heat capacities. For 19 oxide and nitride films the median was 0.8 too, but that range was 0.5 to 1.6, and it predicted the changes between one laboratory's films no better than assuming none. In–Zn and In–Ga–Zn oxides read 0.45 to 0.75, and no oxide of Hf or Zr could be checked. Other temperatures are nearly unchecked, and the cold values can be much lower still, as Si₃N₄'s was at 100 K.", "at_300_k_w_per_m_k": 1.14, "along_x_y_and_z_at_300_k_w_per_m_k": [1.04, 1.26, 1.12], "by_temperature_w_per_m_k": {"100 K": 0.449, "150 K": 0.695, "200 K": 0.884, "250 K": 1.03, "300 K": 1.14, "400 K": 1.29, "500 K": 1.38, "600 K": 1.44}}, "dielectric_response": {"method": "Perturbation theory in r²SCAN+rVV10 by our DFT code, on a shifted 2×2×2 mesh, with the ions' part from the harmonic modes at Γ. One soft mode can dominate that part in a cell.", "known_error": "These weren't themselves checked against measurements. In 356 oxide cells both constants were a median 2% above those of a method in VASP, whose static constant erred by about 25% against measured oxides. That one was 1.6 to 1.8 times too high for five of nine films with much La or Zr, and only 0.4 to 0.6 of the four highest measured constants, those of Nb₂O₅, SrTa₂O₆, LaLuO₃ and a bismuth borate.", "electronic_dielectric_constant": 3.14, "static_dielectric_constant": 6.86, "mean_born_charges_e": {"N": -2.23, "O": -1.81, "Si": 3.25}}, "run_times": ["r²SCAN+rVV10 relaxation, perturbation theory with a field and Allen–Feldman sums in our DFT code (102 atoms): 382 s on 16 vCPUs (AMD EPYC)."]}